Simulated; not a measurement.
{"formula": "CaLaTiO4", "space_group": "Aem2", "property": "altermagnetism and spin splitting", "method": {"name": "r²SCAN+U (U = 1.4 eV on Ti)", "program": "dft", "known_error": "Its classing of a given order agreed with a second analysis for all 137 antiferromagnets in our tests, so it is as sure as the calculated order and structure."}, "notes": ["These values belong to the calculated collinear order, which may well not be the real one, and another order would have others.", "The remaining notes are on the crystal's structure and ground state.", "r²SCAN+U can choose the wrong magnetic order, or give one to a crystal that really has none.", "A U can give moments to a compound with one d electron that really has none, as it does the metal SrVO₃, and VO₂, whose ions really pair.", "With a U, an order of the d orbitals can distort a crystal far more than it really does."], "caution": "The crystal's structure or ground state is in some doubt; see the notes after the results.", "structure": {"cell": {"a": 5.577, "b": 5.606, "c": 12.089}, "sites": [["Ca", "4c", 0.2267, 0.25, 0], ["La", "4c", 0.2657, 0.25, 0.2859], ["Ti", "4c", 0.2523, 0.25, 0.6361], ["O", "4a", 0, 0, 0.1609], ["O", "4b", 0.5, 0, 0.1214], ["O", "4c", 0.1869, 0.25, 0.4692], ["O", "4c", 0.3046, 0.25, 0.8144]], "relaxed_in": "r²SCAN+U (U = 1.4 eV on Ti)", "starting_structure": "a calculated one from the Alexandria database"}, "values": {"is_altermagnet": false, "largest_spin_moment_within_a_sphere_μB": 0.63}, "ground_state": {"method": "r²SCAN+U", "program": "dft", "energy_above_hull_meV_per_atom": 77, "magnetic_order": "antiferromagnetic"}, "notes_on_the_results": {"notes": ["In the calculated order, spins are parallel out to 3.94 Å, and opposed in all of the Ti–Ti pairs at 3.97 Å and in all at 5.58 Å. The real crystal's pattern can be another.", "It isn't an altermagnet, since a translation takes one spin's atoms to the other's, which makes the two spins' bands the same at every k-point. None of the orders that were searched is one.", "The remaining notes are on the crystal's structure and ground state.", "The crystal's relaxation began in space group I4mm with 7 atoms in the primitive cell, and didn't keep that symmetry.", "The pattern of the opposed spins is in doubt, since the order that was lowest in rougher runs seems to lack a change of structure by which the ground state gained.", "Against the structure on which the magnetic orders were first compared, the lowest one's relaxation strains the crystal by up to 2.9% and shifts atoms by up to 0.34 Å."]}}